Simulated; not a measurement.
{"formula": "AgGeSbO5", "space_group": "C2/c", "property": "point defect", "of": {"defect": "As on Ge's site"}, "method": {"name": "r²SCAN supercell at one k-point, searched from several starting structures in PBEsol, relaxed in VASP, given its energies by single points in our DFT code, corrected for its size, and set against HSE06's band edges", "program": "VASP 6.6.1 for the supercells' structures, with our DFT code for their energies, our DFT code for the band edges and the permittivity, and pydefect 0.10.1 for the correction", "known_error": "Twenty donors' levels were 0.15 eV from measured ones on average, but the seven deeper than 0.1 eV were 0.4 off and the worst 1.4; formation energies were 0.5 eV off for Schottky and Frenkel pairs, nearly all in halides, and a like calculation of neutral oxygen vacancies was 0.8 eV off. All those tests but the oxygen vacancies' had VASP's energies for the supercells, and not our DFT code's. The cells weren't relaxed again in our DFT code, which would usually change the energies only slightly."}, "notes": ["Charges from +1 to −1 were calculated, in a supercell of 80 atoms whose images lie 10.3 Å apart. There, at one mean-value k-point, away from Γ, VASP relaxed ten defect structures with PBEsol, and then, with r²SCAN, the best at each charge that the defect held. A relaxation stops, often at its first step in the second functional, once it is predicted to gain under 4 meV more in the first or 8 meV in the second, and that gain is counted. One that runs out of steps may have up to 50 meV left. The size correction (after Kumagai and Oba) uses a static permittivity of 9.2 to 12.0 by axis.", "Only the nearest neighbours are listed, so longer bonds may be left out.", "The remaining notes are on the crystal's structure and ground state.", "r²SCAN puts Cu's and Ag's filled d levels too high, so such a compound's gap is typically 0.8 to 1.5 eV too narrow, and can close."], "caution": "Some of these results are doubtful; see the notes after them.", "structure": {"cell": {"a": 6.84, "b": 8.999, "c": 7.301, "beta": 115.1}, "sites": [["Ag", "4e", 0, 0.3361, 0.25], ["Ge", "4e", 0, 0.6876, 0.25], ["Sb", "4a", 0, 0, 0], ["O", "4e", 0, 0.0754, 0.25], ["O", "8f", 0.1061, 0.2003, 0.6164], ["O", "8f", 0.1964, 0.4319, 0.9195]], "relaxed_in": "r²SCAN", "starting_structure": "a calculated one from the Alexandria database"}, "values": {"host_band_gap_eV": 2.1, "stable_charges": [1, 0], "further_charges_may_be_stable": true, "transition_levels": [{"charges": "+1/0", "above_valence_band_eV": null, "below_conduction_band_eV": null}], "formation_energy_with_fermi_level_at_valence_band_top_eV": {"+1": -1.35, "0": null}, "formation_energy_with_fermi_level_in_mid_gap_eV": -0.3, "growth_for_these_energies": {"favours_the_defect": "most", "chemical_potentials_from_elements_at_0_K_eV": {"As": -1.77, "Ge": -3.25}, "in_equilibrium_with": ["the phases into which the crystal would decompose, in its place", "elemental Ag", "solid GeO₂ from the Materials Project", "solid AgSbO₃ from the Materials Project", "solid SbO(AsO₄) from the Materials Project"]}}, "ground_state": {"method": "r²SCAN", "program": "our DFT code", "energy_above_hull_meV_per_atom": 17, "magnetic_order": "none"}, "notes_on_the_results": {"notes": ["Aligned by the mean electrostatic potential, HSE06's valence-band top lies 0.96 eV below r²SCAN's, and its conduction-band bottom 0.36 eV above r²SCAN's, whose gap is 0.79 eV with the supercell's settings. These values leave out spin–orbit coupling, which narrows the ground state's gap by 0.05 eV. Unless it is said below, a deep level stays put while those edges move, so its depth changes by that edge's shift.", "The formation energies and levels are from single points in our DFT code with r²SCAN, at the same k-point, on the structures that VASP relaxed: the perfect cell's and the defect's at charges of +1 and −1. The elements' energies are our DFT code's too, as the chemical potentials are. The structures, the spins, the orbitals that decide which states count and the band masses are VASP's. So are r²SCAN's own gap and band edges above.", "The level (+1/0) isn't settled: at a charge of 0, not every starting structure settled in the search for a distortion that traps its electron. It isn't known whether the defect can turn negative.", "At a charge of +1, it has 4 O at 1.71 Å, where Ge had 4 O at 1.76 Å.", "These energies put the crystal 17 meV per atom above its competing phases of other formulas, which is within the functional's error, so it is taken as level with them, which narrows the chemical potentials' range or fixes them.", "At a charge of −1 the extra electrons spread widely from each of the search's usual starting structures that settled in PBEsol, whose conduction band lies too low. So three distorted starting structures were relaxed again at a k-point where that band lies 0.93 eV higher. The lowest structure that kept those electrons localised was relaxed in r²SCAN at the usual k-point, and kept them there too.", "These further numbers aren't settled. With a calculated band mass of 0.32 free-electron masses, a hydrogen-like model would bind the electron at a charge of 0 by roughly 0.041 eV.", "These numbers aren't settled, and are only for information. With the Fermi level at the valence-band top, the formation energy came out at 0.71 eV or less at a charge of 0. A bound isn't a run's energy, but that of the next charge with a weakly bound carrier added.", "With the Fermi level at the valence-band top, the formation energy is 3.66 eV at a charge of −1. By these runs that charge is never stable, and in a larger cell the defect may not keep it.", "O₂ is taken as no richer than at 1000 K and 1 bar, and all else is at 0 K. With the Fermi level less than 1.35 eV above the valence-band top its energy is below zero, so it would form until it had pushed the Fermi level back."]}, "run_times": {"this_property": ["Our DFT code, r²SCAN single point (16 atoms, 48 k-points): 9 s on 4 vCPUs (Intel Xeon).", "Our DFT code, HSE06 single point with band energies (16 atoms, 84 k-points, bands at 2 k-points): 87 s on 16 vCPUs (AMD EPYC).", "Our DFT code, r²SCAN single point with band energies (16 atoms, 100 k-points, bands at 4 k-points): 13 s on 4 vCPUs (Intel Xeon).", "Our DFT code, r²SCAN DFPT Γ-point phonons, permittivity and Born charges with their ground state (16 atoms, 120 k-points, further k-points of its own for the field's response): 1.9 min on 16 vCPUs (AMD EPYC).", "pydefect, finite-size charge corrections, 10 runs: 2 to 3 s each on 4 vCPUs (AMD EPYC), summing to 22 s.", "Our DFT code, r²SCAN single point, 3 runs (80 atoms, 1 k-point): from 19 s to 44 s (charged cell) on 4 vCPUs (Intel Xeon), summing to 1.7 min.", "Its runs, timed or not, include those on the perfect crystal, and any on an element, but not those behind its hull of competing phases."]}}